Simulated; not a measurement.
{"material": "amorphous Sb₂₉Te₇₁", "family": "infrared chalcogenide glasses", "design": {"base": "Te", "second": "Sb", "second_percent": 29, "third": null, "third_percent": 0, "fourth": null, "fourth_percent": 0}, "nominal_atomic_percent": {"Sb": 29.0, "Te": 71.0}, "method": "One cell of this glass, which learned potentials quenched from the melt and DFT then relaxed. One cell's values scatter about the glass's. The melts were cooled under a load, which was chosen to bring six trial glasses near their measured densities. So fast a quench leaves more disorder than a real glass has, and the composition may really crystallise or unmix. VASP then calculated the cells in r²SCAN+rVV10 at one k-point, without spin. A learned potential proposes how the ions follow a strain or a field, and directions in which it slides are pinned. That can leave one cell's modulus a fifth too high. The moduli are Voigt's averages, an upper bound. Neighbours are counted within 0.4 Å of the sum of their covalent radii but not across four-membered rings, and their means are over the atoms. The mean bond length averages each kind of bond's median. The formation energy is from the elements' crystals and molecules, with no correction. The electrons' responses are plain r²SCAN's. The spectrum is of independent electrons on a finer mesh, with the empty bands raised by HSE06's shift. Tauc's line is fitted where α is 100,000 to 400,000 per cm. The index is at 1550 nm, from that spectrum alone. The index leaves out the defects' absorption, below the Tauc gap or under 0.25 eV in r²SCAN. A nearly gapless cell's index can be a fifth from the others'.", "check_against_measurements": {"summary": "Against measurements on chalcogenide films and glasses, this method's mean error, and its root-mean-square error in a change, were: density 3% low and 4% (32 cases, and 1 with no value); Young's modulus 14% low and 20% (32 cases); index 7% high and 11% (18 cases); dielectric constant κ 4% high and 24% (8 cases, and 2 with no value); Tauc gap 22% low and 29% (27 cases). Over amorphous materials of all sorts, they were 1% high and 2% for 50 bond lengths, and 1% high and 13% for 53 coordination numbers. Between like materials the Tauc gap did no better than predicting no change. There were too few cases to judge dielectric constant κ. No formation energy or thermal conductivity was compared.", "properties": {"density": {"bar": "met", "least_change_taken_as_resolved": "10%"}, "Young's modulus": {"bar": "missed, with an error in a change of 20%, against a bar of 13% and 44% for predicting no change", "least_change_taken_as_resolved": "22%"}, "refractive index": {"bar": "missed, with an error in a change of 11%, against a bar of 3.5% and 22% for predicting no change", "least_change_taken_as_resolved": "13%"}, "mean bond length": {"bar": "missed, with an error in a change of 2.7% among films, against a bar of 2% and 22% for predicting no change", "least_change_taken_as_resolved": "4%"}, "mean coordination number": {"bar": "missed, with an error in a change of 13% (15% among films), against a bar of 10% and 69% for predicting no change", "least_change_taken_as_resolved": "17%"}}, "failed": {"Tauc gap, between like materials": "an error in a change of 29%, against a bar of 9% and 24% for predicting no change"}}, "atoms_in_the_cell": {"Sb": 28, "Te": 69}, "density_g_per_cm3": 5.912, "youngs_modulus_gpa": 21.896, "mean_coordination": 2.474, "mean_bond_length_angstrom": 2.902, "formation_energy_ev_per_atom": 0.026, "bulk_modulus_gpa": 16.53, "shear_modulus_gpa": 8.558, "failures": [], "structure_from_the_learned_potential": {"cubic_cell_side_angstrom": 14.873, "positions_angstrom": {"Sb": [[11.024, 1.77, 0.612], [0.567, 6.575, 4.279], [2.845, 2.927, 14.544], [8.668, 9.029, 3.212], [3.157, 8.133, 9.377], [8.731, 2.986, 3.772], [6.493, 9.855, 7.483], [10.579, 10.718, 14.475], [12.933, 14.816, 11.65], [7.69, 2.209, 9.505], [5.217, 6.886, 4.534], [8.121, 4.005, 13.716], [14.71, 0.91, 2.842], [5.742, 13.949, 7.673], [2.435, 10.342, 5.209], [2.342, 14.738, 10.758], [13.771, 12.04, 3.714], [11.446, 4.914, 6.539], [14.468, 7.057, 11.589], [12.515, 10.902, 11.037], [0.609, 13.344, 0.168], [2.168, 14.296, 5.513], [14.422, 7.129, 7.845], [7.463, 14.507, 1.147], [3.471, 5.891, 12.872], [2.27, 9.948, 12.975], [9.704, 8.526, 9.562], [9.163, 12.582, 9.237]], "Te": [[10.657, 12.942, 12.043], [8.046, 6.002, 10.389], [10.19, 4.471, 11.707], [5.487, 6.807, 8.269], [12.302, 6.356, 9.54], [11.568, 6.313, 4.118], [0.512, 1.333, 14.277], [7.105, 8.681, 0.857], [9.026, 1.073, 13.576], [0.231, 4.824, 1.342], [12.44, 3.132, 13.311], [3.682, 7.02, 2.016], [7.939, 7.025, 13.041], [7.762, 11.056, 14.305], [14.111, 1.909, 8.171], [9.49, 11.771, 2.333], [5.196, 5.38, 0.248], [6.286, 2.188, 1.533], [0.352, 9.453, 10.327], [14.704, 10.877, 6.31], [5.007, 14.74, 4.768], [7.533, 6.244, 2.989], [10.361, 14.774, 7.651], [1.687, 5.72, 10.028], [4.579, 8.395, 11.955], [5.883, 3.871, 11.72], [9.869, 4.26, 1.446], [7.696, 1.446, 6.712], [4.45, 4.015, 8.267], [13.127, 8.349, 5.477], [14.573, 4.599, 6.583], [5.448, 3.162, 5.882], [5.807, 12.845, 2.965], [1.461, 9.047, 2.843], [3.712, 1.222, 1.754], [11.154, 8.756, 12.305], [8.473, 5.376, 6.869], [1.498, 2.198, 4.993], [9.412, 0.292, 3.09], [6.979, 14.495, 10.427], [13.317, 13.995, 8.86], [3.741, 10.727, 0.462], [10.558, 8.198, 1.043], [4.047, 11.475, 8.106], [12.888, 13.834, 1.192], [7.481, 10.182, 10.324], [13.187, 3.321, 2.968], [10.525, 2.04, 9.602], [4.195, 13.186, 14.11], [11.225, 2.424, 5.176], [11.026, 11.415, 4.631], [0.277, 2.116, 10.742], [11.388, 10.671, 8.402], [0.084, 12.914, 12.27], [13.262, 8.869, 1.74], [9.098, 8.066, 6.707], [13.716, 14.475, 5.177], [2.637, 4.425, 3.491], [7.992, 12.148, 6.573], [1.432, 7.452, 14.15], [1.095, 12.963, 8.862], [4.154, 12.252, 11.437], [4.503, 1.623, 12.639], [5.761, 9.64, 4.474], [2.431, 7.593, 6.25], [1.952, 12.842, 3.119], [3.517, 1.016, 8.392], [12.927, 5.555, 14.522], [14.119, 10.461, 14.445]]}}, "structure_relaxed_by_dft": {"cubic_cell_side_angstrom": 15.082, "positions_angstrom": {"Sb": [[11.144, 1.713, 0.545], [0.25, 6.899, 4.324], [3.057, 2.796, 14.512], [8.218, 9.248, 4.1], [2.966, 8.386, 9.455], [8.915, 3.171, 3.718], [6.79, 9.885, 8.133], [10.643, 10.997, 0.197], [13.255, 0.045, 11.356], [8.491, 2.335, 9.982], [4.775, 6.936, 4.485], [8.034, 3.645, 13.952], [15.043, 0.963, 2.768], [6.082, 14.383, 8.073], [2.286, 10.55, 5.183], [2.419, 14.735, 10.76], [13.943, 12.278, 3.775], [11.656, 4.988, 6.477], [14.525, 7.52, 11.956], [12.694, 10.89, 11.723], [0.943, 14.04, 14.893], [2.464, 14.707, 5.643], [14.566, 7.048, 8.252], [7.27, 14.734, 1.304], [3.472, 6.136, 12.837], [2.639, 10.366, 12.907], [10.013, 8.556, 10.051], [9.523, 12.65, 9.534]], "Te": [[11.033, 13.141, 12.292], [7.816, 6.282, 10.996], [10.13, 4.365, 12.049], [5.424, 6.758, 7.742], [12.367, 6.425, 9.906], [11.676, 6.374, 4.075], [0.567, 1.616, 13.956], [7.336, 9.053, 1.329], [8.966, 0.884, 13.909], [0.361, 4.866, 1.215], [12.363, 2.83, 13.171], [3.65, 7.616, 1.803], [7.625, 7.005, 13.763], [7.885, 11.456, 14.91], [14.6, 1.385, 7.708], [9.803, 12.209, 2.714], [5.317, 5.87, 0.015], [6.021, 2.149, 1.886], [0.49, 9.69, 10.258], [14.759, 11.014, 6.261], [5.255, 14.83, 4.977], [7.514, 6.579, 3.356], [10.706, 14.723, 7.622], [1.163, 5.79, 10.36], [4.715, 8.514, 11.825], [6.069, 3.67, 11.698], [10.02, 4.26, 1.314], [7.864, 1.365, 7.024], [4.498, 4.047, 8.271], [13.16, 8.501, 5.33], [14.504, 4.649, 6.615], [5.741, 3.096, 6.033], [5.862, 12.869, 3.178], [1.316, 9.249, 2.834], [3.527, 1.015, 1.544], [10.954, 8.869, 12.75], [8.154, 5.857, 7.621], [1.78, 2.419, 4.99], [9.368, 0.399, 3.119], [7.464, 14.868, 10.708], [13.846, 13.858, 8.576], [3.962, 11.073, 0.224], [10.24, 8.392, 1.262], [4.066, 10.962, 8.492], [13.431, 14.209, 0.97], [7.793, 10.444, 10.779], [13.576, 3.413, 2.759], [11.271, 1.679, 9.454], [4.502, 13.636, 14.103], [11.285, 2.516, 5.158], [11.285, 11.842, 5.028], [0.315, 1.955, 10.374], [11.644, 10.655, 8.857], [0.224, 12.988, 12.388], [13.275, 8.184, 0.911], [9.354, 8.2, 6.966], [13.446, 14.858, 4.781], [2.711, 4.467, 3.257], [8.053, 12.121, 6.931], [1.569, 7.838, 14.112], [1.433, 12.935, 8.735], [4.501, 12.521, 11.44], [4.59, 1.395, 12.579], [5.544, 9.668, 5.043], [2.198, 7.639, 6.311], [1.959, 13.02, 3.363], [3.745, 1.043, 8.502], [13.2, 5.767, 14.479], [14.236, 10.374, 14.385]]}}, "run_times": ["melt and quench on a learned NEP in LAMMPS, and an anneal on PET-MAD-S 1.6, 6 runs (97 to 103 atoms): 599 to 1,339 s each on 4 vCPUs (AMD EPYC, Intel Xeon).", "r²SCAN+rVV10 relaxation in VASP, 6 runs (97 to 103 atoms): 1,219 to 2,333 s each on 16 vCPUs (AMD EPYC, Intel Xeon).", "a step, with no result, 4 runs: 64 to 6,261 s each on 16 vCPUs (AMD EPYC, Intel Xeon).", "r²SCAN+rVV10 elastic constants in VASP, 6 runs (97 to 103 atoms): 1,023 to 2,015 s each on 16 vCPUs (AMD EPYC, Intel Xeon).", "HSE06 levels in VASP, 4 runs (97 to 103 atoms): 208 to 339 s each on 16 vCPUs (AMD EPYC, Intel Xeon).", "r²SCAN optical spectrum in VASP, 4 runs (97 to 103 atoms): 397 to 529 s each on 16 vCPUs (AMD EPYC, Intel Xeon)."]}